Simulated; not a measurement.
{"formula": "HfO2", "space_group": "Fm-3m", "property": "elastic stiffness", "method": {"name": "r²SCAN, from the stresses under strains of about 1% with the atoms relaxed, at 0 K", "program": "dft", "known_error": "In our tests of r²SCAN on semiconductors and insulators without moments, the bulk modulus was typically 6% from the measured one (167 crystals), and the shear modulus 4%, mostly too high (57)."}, "notes": ["The constants are the independent ones, in Voigt's notation.", "The first three moduli are a polycrystal's, as Hill's means of Reuss's and Voigt's bounds, and they give the sound speeds and the Debye temperature. The hydrostatic bulk modulus is a single crystal's, in the limit of zero pressure. The minimum conductivity is Cahill's estimate of what vibrations alone would carry in the same solid fully disordered, at high temperature, and isn't the crystal's.", "An elastically stable crystal can still have unstable vibrations.", "The values leave out spin–orbit coupling.", "The remaining notes are on the crystal's structure and ground state.", "The gap in r²SCAN is typically 20 to 30% too narrow, by our tests."], "caution": "Some of these results are doubtful; see the notes after them.", "structure": {"cell": {"a": 5.058}, "sites": [["Hf", "4a", 0, 0, 0], ["O", "8c", 0.25, 0.25, 0.25]], "relaxed_in": "r²SCAN", "starting_structure": "a calculated one from the Materials Project"}, "values": {"bulk_modulus_GPa": 271, "shear_modulus_GPa": 123, "young_modulus_GPa": 321, "poisson_ratio": 0.3, "elastically_stable": true, "elastic_constants_GPa": {"C11": 599, "C12": 107, "C44": 74.3}, "density_g_per_cm3": 10.8, "hydrostatic_bulk_modulus_GPa": 271, "bulk_modulus_bounds_GPa": [271, 271], "shear_modulus_bounds_GPa": [103, 143], "universal_anisotropy_index": 1.9, "bulk_over_shear_modulus": 2.2, "young_moduli_along_x_y_z_GPa": [567, 567, 567], "linear_compressibilities_along_x_y_z_per_TPa": [1.23, 1.23, 1.23], "longitudinal_sound_speed_km_per_s": 6.35, "transverse_sound_speed_km_per_s": 3.38, "mean_sound_speed_km_per_s": 3.77, "debye_temperature_K": 508, "minimum_lattice_thermal_conductivity_W_per_m_K": 1.5}, "measured": ["Measured on HfO2 (P21/c): Debye temperature 484 K (polycrystal, from elastic constants, from sonic-resonance elastic moduli).", "Measured on HfO2 (phase not stated): Poisson's ratio 0.2.", "Measured on HfO2 (phase not stated): Poisson's ratio 0.25 (bulk value).", "Measured on HfO2 (monoclinic, P21/c): Young's modulus 240 GPa (298 K).", "Measured on HfO2 (phase not stated): Young's modulus 220 GPa.", "Measured on HfO2 (PbCl2 type, Pnma): bulk modulus 340 GPa.", "Measured: density 10.43 g/cm³ (cubic).", "Measured on HfO2 (P21/c): shear modulus 109.2 GPa (powder, sonic resonance at room temperature)."], "ground_state": {"method": "r²SCAN", "program": "dft", "energy_above_hull_meV_per_atom": 81, "magnetic_order": "none"}, "notes_on_the_results": {"notes": ["The crystal is so anisotropic that its polycrystal's shear modulus, and what follows from that, is only a rough guide.", "The remaining notes are on the crystal's structure and ground state.", "The crystal lies 81 meV per atom above another structure of this formula, a measured one (COD 1528988) in space group P2_1/c."]}, "run_times": {"this_property": ["r²SCAN relaxation in a fixed cell for the elastic constants, 2 runs (3 atoms, 8×8×8 k-mesh, 3 steps): 6 s each on 4 vCPUs (AMD EPYC)."]}}